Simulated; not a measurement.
{"film": "amorphous In–Ga–Zn oxide (In:Ga:Zn = 2:3:1)", "defect": "an added H₂ molecule", "series": "H₂ molecules in amorphous In–Ga–Zn oxide (In:Ga:Zn = 2:3:1), from site to site", "method": "Plane-wave PAW DFT in our DFT code, at the one k-point (¼, ¼, ¼) and at the film's own fixed lattice. r²SCAN found the structures, with the middle of a smooth cutoff at 330 eV in the searches and then at 540 eV. HSE06, DD-PBE0 and HISS are single points at those structures, at 510 eV. DD-PBE0 has 1/ε∞ = 0.282 of exact exchange, by the film's calculated ε∞, and HISS is a double range-separated hybrid. An even number of electrons was relaxed without spin, and then tested for a lower magnetic state in r²SCAN, but in the hybrids only at saddles with a narrow gap. \"HSE06, relaxed\" is no single point, but has each structure converged again in HSE06. At each charge DFT relaxed starting structures about the site, and for a full shell that stayed there a learned potential proposed more. The lowest form at the site was taken, which needn't be the lowest in the cell. Where hops were searched, it then settled, step by step, into any lower minimum that it reaches with its electrons kept, either over less than 0.2 eV or, if that minimum is no hop away, by a way no higher than its lowest hop. Values are for the settled form unless they say otherwise. Only intact H₂ was searched, and a split pair may lie lower. Its turning is treated as a harmonic vibration, which is crude in a wide void. A formation energy has the Fermi level at the conduction edge, counts O from ½O₂ and H from ½H₂ at rest, and has Kumagai and Oba's correction for a charge's images. A level (q/q′) is the Fermi level at which those charges tie. Levels are counted from the same method's conduction edge in the perfect cell, with its atoms at rest, so a negative one is in the gap and a positive one in the band. That edge is at Γ, from a 2×2×2 mesh. Electrons that spread over more than a quarter of the atoms are the band's, and give no value. Atoms' shares and charges, lengths and harmonic wavenumbers are r²SCAN's. A free energy adds the ideal gas and three modes for each atom that comes or goes, and no other change in the film's vibrations or edges. To see whether the glass itself had relaxed, each full shell's form was undone, with any missing O put back in the best of up to 25 holes. A form one hop away wasn't, and may include such a gain. It's the end of one of the lowest few hops, and others may end lower. In, Ga and Zn count as bonded to O within 2.65, 2.35 and 2.5 Å, and to H within 2.45, 2.2 and 2.25. A bond to O is broken or made if it passes that by 0.15 Å on both sides. Coordinates are in Å from the O, the vacant site, the H or the middle of two H.", "film's_making": "The film is modelled by 8 cubic, periodic and stoichiometric cells of 174 atoms, with no surface and no hydrogen of their own. A learned potential cooled each from a melt, at 10 K/ps from 1,900 to 700 K, at no pressure. r²SCAN relaxed the cells to zero pressure, though a cube keeps a shear stress of about 1 GPa, and aged them: it put a vacancy (neutral, and +2) or a proton at each O, or a hydride beside each metal atom, relaxed, undid that and relaxed again, and kept any form that was over 0.04 eV lower with no O–O or metal–metal bond. A wider search can still find lower ones. A sputtered or ALD film isn't made so, and its structure may differ.", "known_errors": "At 34 sites r²SCAN's search was repeated with twice the effort and another seed. Of their 60 forms, 49 kept their energy within 0.05 eV. Seven came out lower, by up to 0.4 eV (about 30% of r²SCAN's gap), and four higher, by up to 0.75. Forms in five compositions were relaxed again in cells eight times as large, in r²SCAN at the lower cutoff and with no new search. Some bare vacancies then gave their electrons to the band, and fell by 0.4 to 1.5 eV (30% of r²SCAN's gap or more), so the small cell can hold forms that a film wouldn't. They were all three neutral ones whose filled level lay within 0.3 eV of the conduction edge, three of 13 from there to 0.7, and seven of nine at +1 within 0.6, but none of 13 deeper forms. With electrons kept at the defect, 39 levels moved by 0.05 eV (root mean square; 4% of that gap), and 81 formation energies by 0.06, but 20 others, in which more than five atoms move over 0.5 Å, by 0.18 (15%). At the same structures, 16 r²SCAN levels differed in VASP by 0.04 eV, and 40 formation energies by 0.07 (root mean squares; 3 and 5% of the gap). From each method's conduction edge, 29 levels lay on average 0.57 eV higher in r²SCAN than in the RPA with G₀W₀'s edge, and 0.40 higher in HSE06 (19 and 14% of G₀W₀'s gap). DD-PBE0's and HISS's differed from the RPA's by 2 and 5% of it (root mean squares), though their gaps are 17% wider.", "lab_check": "We found no measured energy of H₂ in such a film, so that is unchecked. In crystalline ZnO, r²SCAN's harmonic H–H stretch was 1.4% under the one that measured lines imply.", "cell": {"atoms": "In24 Ga36 Zn12 O102", "side_Å": 13.04, "film's_density_g/cm³": 5.81}, "site": "cell 4, site 130, an O that was chosen beside its cell's widest void", "cell's_gap_eV": {"r²SCAN": 1.7, "HSE06": 2.83, "DD-PBE0": 3.84, "HISS": 3.78, "HSE06, relaxed": 2.9}, "charges": [{"charge": "0", "starting_structures": "33, of which 10 went to another place or bonding", "hydrogen_is": "H₂", "hydrogen": [{"nearest_O_Å": 2.414, "other_H_Å": 0.748, "Bader_charge_e": -0.04}, {"nearest_O_Å": 2.156, "other_H_Å": 0.748, "Bader_charge_e": 0.02}], "from_the_chosen_site_Å": 2.46, "film's_change": {"furthest_move": "O by 0.07 Å"}, "atoms_within_3.5_Å_xyz": "H 0.14 0.19 0.29; H -0.14 -0.19 -0.29; O -0.39 -1.71 -1.80; O -2.32 -0.09 1.47; O 0.25 1.90 1.99; O 0.02 2.54 -1.22; Ga 0.87 -2.66 -0.42; O 2.32 1.56 0.50; In -0.86 -1.31 2.38; O -0.59 -2.70 0.76; Ga 0.82 2.74 0.45; O 2.15 -1.55 -1.36; Ga 0.96 -0.82 -2.78; Zn 1.85 0.70 2.39; O 1.09 -1.00 2.85; In -3.23 -0.31 -0.37; In 3.31 0.13 -0.58; O -2.63 1.09 -1.80; O 0.03 0.71 -3.38", "H's_wavenumbers_cm⁻¹": [4288, 568, 524, 448, 375, 208], "formation_energy_eV": {"r²SCAN": 0.13, "HSE06": 0.25, "DD-PBE0": 0.23, "HISS": 0.19, "HSE06, relaxed": 0.26}, "to_add_for_a_free_energy_eV": {"for its H, against 0.05 bar of H₂": {"100 °C": 0.59, "250 °C": 0.8, "400 °C": 1.0}}}], "note_on_the_runs": "A run of rough relaxations has up to four, with the time of all and the steps of the longest.", "run_times": ["rough r²SCAN relaxations of a search, in our DFT code, 9 runs (176 atoms): 127 to 457 s each on 8 vCPUs (AMD EPYC).", "relaxations with a learned potential, and not DFT (176 atoms): 6 s on one shared H100.", "rough r²SCAN relaxations of a search, in our DFT code (174 atoms): 60 s on 4 vCPUs (AMD EPYC).", "r²SCAN relaxation and single point, in our DFT code (176 atoms): 197 s on 8 vCPUs (AMD EPYC).", "single points in HSE06, DD-PBE0, HISS, with the search for lower states, in our DFT code (176 atoms): 45 s on one H100.", "HSE06 relaxation and single point, in our DFT code (176 atoms): 31 s on one H100.", "r²SCAN force constants by finite differences, in our DFT code (176 atoms): 366 s on 8 vCPUs (AMD EPYC).", "the molecule H₂ in each method, in our DFT code (2 atoms): 59 s on one H200.", "rough r²SCAN relaxations of a search, in our DFT code (174 atoms): 9 s on one H200.", "r²SCAN relaxation and single point, in our DFT code (174 atoms): 19 s on one H200.", "single points in HSE06, DD-PBE0, HISS, with the search for lower states, in our DFT code (174 atoms): 41 s on one H200.", "HSE06 relaxation and single point, in our DFT code (174 atoms): 30 s on one H200.", "single points in r²SCAN, HSE06, DD-PBE0, HISS, with the search for lower states, in our DFT code (174 atoms): 136 s on one H200.", "single points in HSE06, with the search for lower states, in our DFT code (174 atoms): 39 s on one H200."]}